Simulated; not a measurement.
{"formula": "PdAsS", "space_group": "P2_13", "property": "core-level binding energy in X-ray photoemission", "of": {"line": "As 3d5/2"}, "method": {"name": "HSE06 without the valence electrons' spin–orbit coupling, with a core electron lifted to the Fermi level on one atom in a supercell of 24 atoms, and the valence electrons relaxed (ΔSCF)", "program": "dft", "known_error": "In our tests without moments, this calculation in HSE06 put 15 measured lines of elements past Ti too low by 0.4 to 2.8 eV, so only differences between one element's crystals should be set against measurements."}, "notes": ["The energies are the calculation's own, with no measured line to set their scale. In the supercell, the DFT code's search for a lower state of the electrons was off. Satellites, vibrations and surfaces are left out."], "values": {"binding_energy_from_the_fermi_level_eV": 41.15, "counted_from": "the Fermi level"}, "structure": {"cell": {"a": 5.992}, "sites": [["Pd", "4a", 0.249, 0.249, 0.249], ["As", "4a", 0.6382, 0.6382, 0.6382], ["S", "4a", 0.8563, 0.8563, 0.8563]], "relaxed_in": "r²SCAN", "starting_structure": "a measured one from the Crystallography Open Database"}, "ground_state": {"method": "r²SCAN", "program": "dft", "energy_above_hull_meV_per_atom": 0, "magnetic_order": "none"}, "notes_on_the_results": {"notes": ["The same calculation in plain r²SCAN gives 41.96 eV. Part of that difference is the core's own, and alike in all of the element's crystals."]}, "run_times": {"this_property": ["HSE06 single point (12 atoms, 128 k-points): 46 s on 16 vCPUs (AMD EPYC).", "HSE06 ΔSCF core-level binding energy from a ground state and a spin-polarised core-hole run (24 atoms, 4×4×4 k-mesh): 17 min on 16 vCPUs (AMD EPYC).", "r²SCAN single point (12 atoms, 128 k-points): 15 s on 4 vCPUs (AMD EPYC).", "r²SCAN ΔSCF core-level binding energy from a ground state and a spin-polarised core-hole run (24 atoms, 4×4×4 k-mesh): 60 s on 16 vCPUs (AMD EPYC).", "Together these used 5.1 vCPU-hours."]}}